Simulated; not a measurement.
{"formula": "Ag2Zn2Mo3O12", "space_group": "P1", "property": "relaxed structure and formation energy", "method": {"name": "r²SCAN", "program": "dft", "known_error": "On oxides and halides in our tests, it missed measured formation enthalpies by 0.07 eV per atom and volumes by 1% on average. Its competing phases and elements may have used any of our builds. Put on one zero, their energies agreed within 0.13 meV per atom in nine of ten, but about one magnetic run in fifty ended in another state."}, "notes": ["The hull is built from a list of measured and predicted phases of these elements, in the same method. Most of those were relaxed by a learned potential and then loosely by DFT, which in a few left the potential's cell as it was.", "In our tests the cohesive energies of 22 transition metals missed by 0.4 eV per atom on average, and a compound carries its elements' errors in proportion.", "A label such as Ag1 counts that element's sites, in the structure's order.", "The formation energy is relative to fcc Ag, hcp Zn, bcc Mo and O₂ molecules.", "Our list of phases has no other structure of this formula, so none was compared.", "The relaxed crystal is itself among the listed phases, one from the Materials Project.", "r²SCAN puts Cu's and Ag's filled d levels too high, so such a compound's gap is typically 0.8 to 1.5 eV too narrow, and can close."], "caution": "Some of these results are doubtful; see the notes after them.", "structure": {"cell": {"a": 6.99, "b": 8.678, "c": 10.314, "alpha": 107.79, "beta": 104.95, "gamma": 103.58}, "sites": [["Ag", "1a", 0, 0, 0], ["Ag", "1a", 0.1476, 0.163, 0.6979], ["Ag", "1a", 0.3227, 0.2962, 0.289], ["Ag", "1a", 0.6434, 0.1427, 0.6338], ["Zn", "1a", 0.0291, 0.6076, 0.7453], ["Zn", "1a", 0.2881, 0.6809, 0.536], ["Zn", "1a", 0.6301, 0.4455, 0.1223], ["Zn", "1a", 0.6929, 0.8431, 0.1623], ["Mo", "1a", 0.0764, 0.3955, 0.0045], ["Mo", "1a", 0.2514, 0.8955, 0.2786], ["Mo", "1a", 0.4442, -0.0218, 0.8783], ["Mo", "1a", 0.5367, 0.5528, 0.8082], ["Mo", "1a", 0.7763, 0.7321, 0.4739], ["Mo", "1a", 0.8729, 0.3083, 0.4051], ["O", "1a", -0.0164, 0.665, 0.5592], ["O", "1a", -0.0009, 0.8724, 0.1591], ["O", "1a", 0.1069, 0.515, 0.8965], ["O", "1a", 0.127, 0.4165, 0.4131], ["O", "1a", 0.1885, 0.8713, 0.8693], ["O", "1a", 0.2186, 0.7784, 0.3883], ["O", "1a", 0.3269, 0.4244, 0.1276], ["O", "1a", 0.3356, 0.627, 0.7254], ["O", "1a", 0.3885, 0.114, 0.3967], ["O", "1a", 0.4054, 0.8271, 0.178], ["O", "1a", 0.4456, 0.9372, 0.6979], ["O", "1a", 0.4513, 0.3281, 0.7167], ["O", "1a", 0.4937, 0.1993, 0.9638], ["O", "1a", 0.5398, 0.6332, 0.4909], ["O", "1a", 0.5832, 0.5917, -0.0045], ["O", "1a", 0.636, 0.9177, -0.0158], ["O", "1a", 0.6849, 0.3737, 0.3007], ["O", "1a", 0.74, 0.6976, 0.2882], ["O", "1a", 0.7714, 0.6426, 0.7857], ["O", "1a", 0.8188, 0.0881, 0.3168], ["O", "1a", 0.8446, 0.954, 0.5672], ["O", "1a", 0.8771, 0.3502, 0.5874], ["O", "1a", 0.9102, 0.4497, 0.0992], ["O", "1a", 0.9599, 0.1757, 0.8805]], "relaxed_in": "r²SCAN", "before_relaxation": {"source": "a calculated one from the Materials Project", "space_group": "P1", "cell": {"a": 7.11, "b": 8.885, "c": 10.465, "alpha": 106.92, "beta": 105.23, "gamma": 103.91}, "sites": [["Ag", "1a", 0, 0, 0], ["Ag", "1a", 0.1748, 0.1961, 0.7266], ["Ag", "1a", 0.3643, 0.3405, 0.3409], ["Ag", "1a", 0.6792, 0.1705, 0.6686], ["Zn", "1a", 0.0545, 0.6298, 0.774], ["Zn", "1a", 0.3088, 0.7112, 0.5643], ["Zn", "1a", 0.6456, 0.47, 0.1501], ["Zn", "1a", 0.7192, 0.8721, 0.191], ["Mo", "1a", 0.0896, 0.4193, 0.0361], ["Mo", "1a", 0.275, 0.9228, 0.3043], ["Mo", "1a", 0.4688, 0.0061, 0.9083], ["Mo", "1a", 0.5628, 0.579, 0.836], ["Mo", "1a", 0.8017, 0.7627, 0.5039], ["Mo", "1a", 0.8954, 0.3345, 0.4313], ["O", "1a", 0.0067, 0.6929, 0.5883], ["O", "1a", 0.0235, 0.9028, 0.1847], ["O", "1a", 0.1229, 0.5346, 0.9243], ["O", "1a", 0.1485, 0.4469, 0.4403], ["O", "1a", 0.2148, 0.8939, 0.8987], ["O", "1a", 0.2417, 0.8059, 0.415], ["O", "1a", 0.3399, 0.4385, 0.1548], ["O", "1a", 0.3572, 0.6485, 0.7516], ["O", "1a", 0.412, 0.1373, 0.4235], ["O", "1a", 0.432, 0.8587, 0.2056], ["O", "1a", 0.465, 0.9645, 0.7268], ["O", "1a", 0.4845, 0.3575, 0.7448], ["O", "1a", 0.5158, 0.2242, 0.9931], ["O", "1a", 0.5654, 0.6668, 0.5235], ["O", "1a", 0.6052, 0.6145, 0.0226], ["O", "1a", 0.6592, 0.9424, 0.0127], ["O", "1a", 0.7052, 0.3986, 0.3266], ["O", "1a", 0.7585, 0.7263, 0.3169], ["O", "1a", 0.7991, 0.6738, 0.8159], ["O", "1a", 0.8465, 0.1174, 0.3452], ["O", "1a", 0.8766, 0.983, 0.5971], ["O", "1a", 0.9006, 0.3764, 0.614], ["O", "1a", 0.9317, 0.482, 0.1341], ["O", "1a", 0.9553, 0.2036, 0.9144]]}}, "values": {"formation_energy_eV_per_atom": -1.733, "energy_above_hull_meV_per_atom": 3, "cohesive_energy_eV_per_atom": 4.87, "band_gap_eV": 2.47, "gap_is_direct": false, "least_direct_gap_eV": 2.54, "density_g_per_cm3": 5.07, "volume_Å3_per_atom": 14.24, "magnetic_order": "none", "dimensions_of_bonding": 3, "is_polar": true, "nearest_neighbours_Å": {"Mo–O": 1.74, "Zn–O": 1.97, "Ag–O": 2.19}, "neighbours": {"Ag1": "5 O (4 at 2.24 to 2.42 and 1 at 2.95 Å) and 1 Ag at 3.12 Å [1 more O at 3.47 Å]", "Ag2": "5 O (2 at 2.19 to 2.20, 1 at 2.55 and 2 at 3.00 to 3.03 Å, the nearest two 151° apart) [2 more O at 3.18 to 3.24 Å]", "Ag3": "5 O (4 at 2.26 to 2.42 and 1 at 2.79 Å) and 1 Ag at 3.12 Å", "Ag4": "6 O at 2.36 to 2.79 Å [AgO₆ octahedron, uneven bonds, angles 69 to 107°]", "Zn1, Zn2, Zn3 and Zn4": "6 O at 1.97 to 2.18 Å [ZnO₆ octahedron, uneven bonds, angles 79 to 102°]", "Mo1, Mo2, Mo3, Mo4, Mo5 and Mo6": "4 O at 1.74 to 1.81 Å [MoO₄ tetrahedron, angles 106 to 115°]", "O1, O8, O15 and O18": "1 Mo at 1.78 to 1.81 Å and 2 Zn at 2.09 to 2.18 Å", "O2, O4, O5, O7, O11, O16 and O17": "1 Mo at 1.77 to 1.80 Å, 1 Zn at 2.09 to 2.14 Å and 1 Ag at 2.24 to 2.42 Å", "O3, O6, O10, O13, O20 and O23": "1 Mo at 1.74 to 1.76 Å and 1 Zn at 1.97 to 2.06 Å (Mo–O–Zn 150 to 162°)", "O9, O12 and O21": "1 Mo at 1.75 to 1.77 Å and 2 Ag at 2.19 to 2.53 Å", "O14 and O19": "1 Mo at 1.75 Å, 1 Zn at 2.02 to 2.03 Å (Mo–O–Zn 142 to 147°) and 1 Ag at 2.79 to 2.95 Å", "O22": "1 Mo at 1.79 Å, 1 Zn at 2.13 Å and 2 Ag at 2.38 and 3.00 Å", "O24": "1 Mo at 1.78 Å and 3 Ag (1 at 2.26, 1 at 2.55 and 1 at 2.79 Å)"}, "shortest_distances_of_other_pairs_Å": {"Zn–Zn": 3.26, "Ag–Mo": 3.33, "Ag–Zn": 3.34, "Zn–Mo": 3.37, "Mo–Mo": 3.78}, "lowest_mixture_of_other_formulas": [{"formula": "ZnMoO4", "space_group": "P2/c", "share_of_atoms": 0.632, "formation_energy_eV_per_atom": -1.983, "structure_is_from": "the Materials Project"}, {"formula": "Ag2MoO4", "space_group": "Fd-3m", "share_of_atoms": 0.368, "formation_energy_eV_per_atom": -1.314, "structure_is_from": "the Materials Project"}], "energy_above_that_mixture_meV_per_atom": 3}, "notes_on_the_results": {"notes": ["DFT reaches this structure both by itself and after a learned potential has taken the relaxation's first steps. No distortion of lower symmetry was looked for, except any that an order of spins or orbitals brings, so the crystal may be unstable against one.", "The crystal's relaxation moved far from the starting structure.", "Through its 5 to 6 O, each Ag shares a face with 0 to 1 Ag, edges with 0 to 2 Zn, and corners with 1 to 3 Ag (Ag–O–Ag 108 to 136°), 0 to 2 Zn and 5 to 6 Mo. Through its 6 O, Zn1 shares edges with 1 Ag and 1 Zn, and corners with 2 Ag and 6 Mo. Through their 6 O, Zn2 and Zn3 each share edges with 1 Ag and 1 Zn, and corners with 1 Ag and 6 Mo. Through its 6 O, Zn4 shares edges with 1 Ag and 1 Zn, and corners with 6 Mo. Through its 4 O, each Mo shares corners with 3 to 4 Ag and 3 to 5 Zn.", "The ZnMoO₄ in the mixture lies 2 meV per atom below a measured form, which is in space group P-1 (COD 1528282).", "No moments survive from a start with parallel spins.", "The band gap is indirect, from the zone-boundary point k = (0, 0.5, −0.5) to the zone-boundary point k = (0, 0.5, 0). The least direct gap lies at a point near k = (0.09, 0.46, −0.21). Here k is in the reciprocal axes of the conventional cell."]}, "run_times": {"relaxation_and_ground_state": ["The learned potential PET-MAD, first guess at the structure, which DFT may not use (38 atoms): 20 s on 4 vCPUs (Intel Xeon).", "r²SCAN single point, 2 runs (38 atoms, 24 k-points, spin-polarised): 71 to 80 s each on 4 vCPUs.", "r²SCAN single point (38 atoms, 80 k-points): 47 s on 16 vCPUs (AMD EPYC).", "r²SCAN relaxation, 2 runs (38 atoms): 63 s (12 k-points, 6 steps) and 90 s (24 k-points, 7 steps) on 4 vCPUs.", "r²SCAN single point with band energies, 3 runs (38 atoms, 24 k-points): from 34 s (bands at 30 k-points) to 61 s (bands at 92 k-points) on 16 vCPUs, summing to 2.3 min.", "Together these used 70 vCPU-minutes."]}}